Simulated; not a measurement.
{"material": "amorphous Al₀.₈Lu₀.₂O₁.₅ on Si", "family": "amorphous insulators on silicon, germanium and other cubic channels", "design": {"channel": "Si", "host": "Al", "guest": "Lu", "share": 0.2, "nitrogen": 0}, "what": "one periodic stack of amorphous Al₀.₈Lu₀.₂O₁.₅ and Si(001), with two interfaces", "formula": "Al40Lu10O91Si88", "method": "A stack is periodic, with two abrupt interfaces on Si(001), and has no native oxide, interlayer, hydrogen or fixed charge. The insulator has just enough extra anions to take the electrons of the faces' cut bonds. The insulator was melted and quenched between the faces by the learned potential PET-MAD, with every mass set to 25 u, under restraints that keep the channel whole, its back bonds free of anions, the anions apart and the film unpolarised. Then r²SCAN relaxed it for up to about eight steps at one k-point, with the channel's inner planes held, and lined up the two sides by the potentials at their atoms. The insulator's edges are medians over 6 cells of the glass alone, which PET-MAD quenched and r²SCAN relaxed. They are from PBE0 with 1/ε∞ of exact exchange, in one snapshot of PET-MAD's zero-point and 300 K vibrations. The channel's edges are HSE06's at r²SCAN's lattice, with the valence edge raised as spin–orbit coupling raises r²SCAN's. The code is our DFT code, but for the channel's lattice and spin–orbit shift and the glass's ε∞, which are VASP's.", "check_against_measurements": {"summary": "This method failed its check, against internal photoemission from one group on 12 channels and photoemission from seven groups on silicon. Between channels, a change in the insulator's conduction edge over the channel's valence edge was 0.68 eV off (root mean square), where 0.5 was allowed and predicting no change gives 0.70. A change of insulator was 0.69 eV off for electrons, against 0.64, and 0.87 for holes, against 0.92. Without silica, both were about twice as far off as predicting no change. Against internal photoemission, the conduction edges of insulators other than silica lay 0.5 eV too low on silicon, on average, and 0.5 eV too high on germanium. Barriers for holes were 0.7 eV too high on average, and Al₂O₃'s and HfO₂'s on silicon 0.9 to 2.3 eV too high. Nine of the alloy channels weren't compared, SiGe among them. The channel's gap, which the barrier for electrons subtracts, is unchecked, as are the density, the permittivity and the bonds.", "properties": {}}, "caveats": ["The potential feels no long-range field, and it sets where the ions near the interface end up, and so the interface's dipole. Melting eight pairs again in r²SCAN moved their mean barriers by up to 0.7 eV, and the standard errors leave that out.", "A stack has a gap if r²SCAN gives it over 0.3 eV at its one k-point. The others are averaged in, and the mean is unsound if they are the majority.", "By our own rule, a cell is partly crystallised if its cations' strongest Bragg peak is over half a perfect crystal's. Glassy ones have 0.15 to 0.4 of it, and some lie between.", "The hybrid's gaps of these glasses can miss those of real films by about 2 eV either way. Silica's is 9.9 eV against a measured 8.9 (Afanas'ev and Stesmans, 2000)."], "why_null": "On silicon, melts by this potential put the conduction edges of Al₂O₃, AlN and ZrO₂ 0.9 to 1.7 eV below those from internal photoemission, so such melts' barriers are left null where the cations are mostly Al or mostly Zr.", "against_photoemission": "This very pair wasn't compared. In the check's Al₂O₃ on Si, the insulator's conduction edge over the channel's valence edge is 1.37 eV below the median of 4 series of measurements (whose values span 0.6 eV), and the barrier for holes is 1.87 eV above the median of 6 series of measurements (whose values span 1.0 eV). This design may miss by another amount.", "this_stack": {"electron_barrier_ev": null, "hole_barrier_ev": null, "r2scan_gap_at_one_k_point_ev": 1.295}, "mean_of_all_stacks": {"electron_barrier_ev": null, "hole_barrier_ev": null, "percent_with_a_gap": 80.0}, "partly_crystallised": false, "strongest_bragg_peak_of_the_cations": 0.177, "mean_atom_of_the_channel_faces": {"bonds_to_insulator_anions": 2.0, "bonds_to_insulator_cations": 0.0, "bonds_along_the_face": 0.0, "share_with_under_four_bonds": 0.0}, "largest_force_left_ev_angstrom": 0.059, "quench_ps": 13.8, "structure_from_learned_potential": {"lattice_angstrom": [[10.88, 0.0, 0.0], [0.0, 10.88, 0.0], [0.0, 0.0, 30.183]], "sites_fractional": [["Si", 0.9898, 0.987, 0.4499], ["Si", 0.2729, 0.2912, 0.4557], ["Si", 0.9702, 0.4806, 0.4485], ["Si", 0.2738, 0.7537, 0.4464], ["Si", 0.4709, 0.979, 0.4535], ["Si", 0.7748, 0.2538, 0.4517], ["Si", 0.49, 0.4874, 0.4376], ["Si", 0.7869, 0.775, 0.451], ["Si", 0.1242, 0.378, 0.408], ["Si", 0.3655, 0.1271, 0.4108], ["Si", 0.1272, 0.8709, 0.4069], ["Si", 0.3817, 0.6302, 0.3968], ["Si", 0.6348, 0.3638, 0.4046], ["Si", 0.88, 0.1212, 0.4038], ["Si", 0.6246, 0.8751, 0.4104], ["Si", 0.8749, 0.6278, 0.4034], ["Si", 0.0031, 0.2511, 0.3609], ["Si", 0.2483, 0.0017, 0.362], ["Si", 0.0042, 0.7496, 0.3599], ["Si", 0.2456, 0.5007, 0.3596], ["Si", 0.498, 0.2438, 0.3621], ["Si", 0.7459, 0.0001, 0.3616], ["Si", 0.5103, 0.7578, 0.3585], ["Si", 0.7492, 0.4993, 0.3599], ["Si", 0.125, 0.125, 0.3154], ["Si", 0.375, 0.375, 0.3154], ["Si", 0.125, 0.625, 0.3154], ["Si", 0.375, 0.875, 0.3154], ["Si", 0.625, 0.125, 0.3154], ["Si", 0.875, 0.375, 0.3154], ["Si", 0.625, 0.625, 0.3154], ["Si", 0.875, 0.875, 0.3154], ["Si", 0.0, 0.0, 0.2703], ["Si", 0.25, 0.25, 0.2703], ["Si", 0.0, 0.5, 0.2703], ["Si", 0.25, 0.75, 0.2703], ["Si", 0.5, 0.0, 0.2703], ["Si", 0.75, 0.25, 0.2703], ["Si", 0.5, 0.5, 0.2703], ["Si", 0.75, 0.75, 0.2703], ["Si", 0.125, 0.375, 0.2253], ["Si", 0.375, 0.125, 0.2253], ["Si", 0.125, 0.875, 0.2253], ["Si", 0.375, 0.625, 0.2253], ["Si", 0.625, 0.375, 0.2253], ["Si", 0.875, 0.125, 0.2253], ["Si", 0.625, 0.875, 0.2253], ["Si", 0.875, 0.625, 0.2253], ["Si", 0.0, 0.25, 0.1802], ["Si", 0.25, 0.0, 0.1802], ["Si", 0.0, 0.75, 0.1802], ["Si", 0.25, 0.5, 0.1802], ["Si", 0.5, 0.25, 0.1802], ["Si", 0.75, 0.0, 0.1802], ["Si", 0.5, 0.75, 0.1802], ["Si", 0.75, 0.5, 0.1802], ["Si", 0.125, 0.125, 0.1352], ["Si", 0.375, 0.375, 0.1352], ["Si", 0.125, 0.625, 0.1352], ["Si", 0.375, 0.875, 0.1352], ["Si", 0.625, 0.125, 0.1352], ["Si", 0.875, 0.375, 0.1352], ["Si", 0.625, 0.625, 0.1352], ["Si", 0.875, 0.875, 0.1352], ["Si", 0.9997, 0.0003, 0.0894], ["Si", 0.2523, 0.2504, 0.0901], ["Si", 0.9998, 0.4997, 0.0888], ["Si", 0.2488, 0.7507, 0.089], ["Si", 0.5014, 0.0013, 0.0867], ["Si", 0.7512, 0.2502, 0.0888], ["Si", 0.4992, 0.502, 0.0921], ["Si", 0.7402, 0.7587, 0.0889], ["Si", 0.1308, 0.3744, 0.0441], ["Si", 0.3794, 0.1323, 0.0423], ["Si", 0.1236, 0.8739, 0.0431], ["Si", 0.3799, 0.6263, 0.0463], ["Si", 0.625, 0.3826, 0.0469], ["Si", 0.8788, 0.1286, 0.0429], ["Si", 0.6211, 0.8826, 0.0361], ["Si", 0.8653, 0.6277, 0.0475], ["Si", 0.024, 0.2348, 0.998], ["Si", 0.228, 0.0269, 0.0012], ["Si", 0.9705, 0.7624, 0.0022], ["Si", 0.2838, 0.4772, 0.0025], ["Si", 0.4953, 0.2791, 0.9979], ["Si", 0.7845, 0.9874, 0.9936], ["Si", 0.5033, 0.7312, 0.9935], ["Si", 0.7179, 0.5325, 0.0015], ["O", 0.5212, 0.0429, 0.4971], ["Al", 0.2608, 0.5429, 0.6311], ["Al", 0.3992, 0.811, 0.6192], ["Al", 0.9661, 0.2064, 0.7456], ["O", 0.7294, 0.8994, 0.7226], ["O", 0.5178, 0.5158, 0.8129], ["O", 0.0054, 0.9569, 0.8794], ["O", 0.1273, 0.6647, 0.7277], ["Al", 0.3534, 0.0266, 0.9083], ["Al", 0.8966, 0.629, 0.615], ["O", 0.9898, 0.5308, 0.5004], ["O", 0.5682, 0.2087, 0.5703], ["O", 0.5915, 0.4749, 0.6157], ["O", 0.1321, 0.8448, 0.5189], ["O", 0.9939, 0.6831, 0.9579], ["Al", 0.6174, 0.641, 0.6169], ["O", 0.6874, 0.1307, 0.6847], ["O", 0.3461, 0.7836, 0.5643], ["O", 0.1754, 0.7227, 0.8971], ["O", 0.0491, 0.9033, 0.6723], ["O", 0.0444, 0.2434, 0.6439], ["O", 0.5842, 0.2452, 0.9517], ["O", 0.4051, 0.1761, 0.6745], ["O", 0.865, 0.3153, 0.7111], ["Lu", 0.109, 0.1366, 0.5479], ["O", 0.2494, 0.6519, 0.4859], ["Al", 0.5869, 0.9069, 0.8652], ["O", 0.345, 0.5828, 0.8767], ["O", 0.4326, 0.7581, 0.9473], ["Al", 0.1982, 0.5229, 0.8552], ["O", 0.604, 0.1988, 0.8444], ["O", 0.3657, 0.4333, 0.6488], ["Al", 0.7022, 0.8641, 0.6001], ["O", 0.8071, 0.3349, 0.8837], ["Al", 0.5029, 0.138, 0.8019], ["O", 0.2362, 0.5244, 0.5714], ["Al", 0.5398, 0.1857, 0.7074], ["O", 0.5401, 0.3804, 0.8906], ["O", 0.6872, 0.9724, 0.5602], ["O", 0.8795, 0.8722, 0.9852], ["O", 0.1111, 0.5968, 0.818], ["O", 0.035, 0.0266, 0.6017], ["O", 0.7013, 0.4937, 0.7562], ["O", 0.8727, 0.3688, 0.4682], ["O", 0.2913, 0.3962, 0.8349], ["O", 0.9249, 0.7695, 0.7612], ["Al", 0.3558, 0.7389, 0.8972], ["Al", 0.7455, 0.2827, 0.6731], ["O", 0.4445, 0.4129, 0.5472], ["O", 0.9722, 0.2883, 0.5523], ["O", 0.3622, 0.7193, 0.7873], ["Al", 0.9918, 0.0897, 0.8429], ["O", 0.8201, 0.9219, 0.6368], ["O", 0.2898, 0.9768, 0.9567], ["O", 0.3821, 0.3951, 0.4557], ["O", 0.2266, 0.5494, 0.9613], ["Al", 0.4323, 0.4564, 0.8583], ["Lu", 0.7531, 0.6834, 0.7255], ["Al", 0.2788, 0.8957, 0.5292], ["O", 0.0488, 0.0742, 0.4866], ["O", 0.5558, 0.9769, 0.8083], ["O", 0.835, 0.0933, 0.8538], ["O", 0.6013, 0.752, 0.7697], ["Al", 0.8353, 0.9712, 0.8953], ["Al", 0.5485, 0.4336, 0.7612], ["O", 0.5415, 0.5689, 0.4794], ["Lu", 0.4033, 0.1222, 0.6009], ["Al", 0.9803, 0.8839, 0.6213], ["Al", 0.9458, 0.3275, 0.6089], ["Al", 0.0298, 0.5611, 0.6985], ["Al", 0.5954, 0.3726, 0.5705], ["O", 0.8864, 0.8821, 0.464], ["O", 0.1118, 0.2889, 0.7441], ["O", 0.3421, 0.1148, 0.8], ["Al", 0.0557, 0.0778, 0.6592], ["O", 0.2585, 0.2544, 0.5963], ["O", 0.5687, 0.6485, 0.5585], ["O", 0.0299, 0.0899, 0.7861], ["O", 0.1227, 0.126, 0.9855], ["O", 0.4914, 0.7734, 0.8582], ["O", 0.2919, 0.9069, 0.8736], ["Al", 0.5171, 0.4751, 0.6711], ["O", 0.2922, 0.0424, 0.5496], ["O", 0.3616, 0.8697, 0.473], ["O", 0.8981, 0.6184, 0.6723], ["O", 0.8485, 0.2808, 0.792], ["O", 0.327, 0.6852, 0.6473], ["O", 0.5308, 0.2606, 0.763], ["Al", 0.9805, 0.3403, 0.8982], ["Al", 0.6382, 0.0998, 0.532], ["Al", 0.1066, 0.6061, 0.9317], ["O", 0.1379, 0.8641, 0.8088], ["O", 0.5611, 0.8045, 0.6218], ["O", 0.6123, 0.6197, 0.6764], ["Al", 0.8361, 0.4115, 0.7569], ["O", 0.7798, 0.0407, 0.9433], ["O", 0.3878, 0.3787, 0.9827], ["Al", 0.7658, 0.232, 0.8403], ["O", 0.0045, 0.74, 0.596], ["O", 0.7357, 0.8675, 0.8733], ["O", 0.2788, 0.8917, 0.729], ["O", 0.7221, 0.4454, 0.5356], ["Al", 0.891, 0.4193, 0.5322], ["O", 0.0521, 0.2345, 0.8591], ["O", 0.934, 0.4914, 0.5874], ["O", 0.4428, 0.5081, 0.7259], ["O", 0.7289, 0.1902, 0.4964], ["O", 0.3682, 0.9563, 0.6402], ["O", 0.7583, 0.4653, 0.956], ["O", 0.5998, 0.341, 0.6899], ["Lu", 0.1981, 0.2451, 0.807], ["Lu", 0.3994, 0.6057, 0.5322], ["Al", 0.2931, 0.3657, 0.5567], ["O", 0.3548, 0.1823, 0.8939], ["Al", 0.339, 0.0173, 0.6946], ["O", 0.7638, 0.6966, 0.4956], ["Al", 0.6803, 0.3696, 0.9218], ["O", 0.9332, 0.0804, 0.7053], ["O", 0.1316, 0.4902, 0.6615], ["O", 0.6153, 0.6324, 0.9841], ["Al", 0.5039, 0.6802, 0.8093], ["Lu", 0.0987, 0.6688, 0.5376], ["O", 0.977, 0.2913, 0.9519], ["O", 0.7922, 0.3028, 0.62], ["Lu", 0.0583, 0.9106, 0.7427], ["O", 0.2308, 0.2901, 0.5084], ["Al", 0.5983, 0.9118, 0.7553], ["Al", 0.7923, 0.0065, 0.6868], ["Lu", 0.3257, 0.9094, 0.7992], ["Al", 0.5137, 0.1994, 0.8977], ["Lu", 0.3194, 0.679, 0.7224], ["Al", 0.1312, 0.8556, 0.8672], ["O", 0.076, 0.4778, 0.8943], ["O", 0.4948, 0.0225, 0.7287], ["O", 0.1934, 0.0972, 0.6889], ["O", 0.5166, 0.0205, 0.8988], ["Al", 0.6649, 0.5917, 0.5177], ["O", 0.9498, 0.524, 0.7501], ["Al", 0.0282, 0.6533, 0.7764], ["Lu", 0.2204, 0.295, 0.6753], ["O", 0.7623, 0.7047, 0.5996]]}, "structure_after_r2scan": {"lattice_angstrom": [[10.88, 0.0, 0.0], [0.0, 10.88, 0.0], [0.0, 0.0, 30.183]], "sites_fractional": [["Si", 0.9863, 0.9844, 0.45], ["Si", 0.2717, 0.2917, 0.4561], ["Si", 0.967, 0.4783, 0.4495], ["Si", 0.2726, 0.7525, 0.4461], ["Si", 0.4696, 0.9777, 0.4548], ["Si", 0.7716, 0.2517, 0.4521], ["Si", 0.4883, 0.486, 0.4383], ["Si", 0.7843, 0.7737, 0.4524], ["Si", 0.1223, 0.3776, 0.4087], ["Si", 0.3655, 0.1266, 0.4117], ["Si", 0.1251, 0.8694, 0.4073], ["Si", 0.3815, 0.629, 0.3971], ["Si", 0.6327, 0.3625, 0.4054], ["Si", 0.8782, 0.1204, 0.4042], ["Si", 0.6228, 0.874, 0.4112], ["Si", 0.8727, 0.6272, 0.4045], ["Si", 0.0016, 0.2501, 0.3609], ["Si", 0.2477, 0.0006, 0.3623], ["Si", 0.0028, 0.748, 0.36], ["Si", 0.2447, 0.4998, 0.3597], ["Si", 0.4969, 0.2432, 0.3621], ["Si", 0.7449, 0.9991, 0.3617], ["Si", 0.5097, 0.7572, 0.3586], ["Si", 0.748, 0.4982, 0.3603], ["Si", 0.125, 0.125, 0.3154], ["Si", 0.375, 0.375, 0.3154], ["Si", 0.125, 0.625, 0.3154], ["Si", 0.375, 0.875, 0.3154], ["Si", 0.625, 0.125, 0.3154], ["Si", 0.875, 0.375, 0.3154], ["Si", 0.625, 0.625, 0.3154], ["Si", 0.875, 0.875, 0.3154], ["Si", 0.0, 0.0, 0.2703], ["Si", 0.25, 0.25, 0.2703], ["Si", 0.0, 0.5, 0.2703], ["Si", 0.25, 0.75, 0.2703], ["Si", 0.5, 0.0, 0.2703], ["Si", 0.75, 0.25, 0.2703], ["Si", 0.5, 0.5, 0.2703], ["Si", 0.75, 0.75, 0.2703], ["Si", 0.125, 0.375, 0.2253], ["Si", 0.375, 0.125, 0.2253], ["Si", 0.125, 0.875, 0.2253], ["Si", 0.375, 0.625, 0.2253], ["Si", 0.625, 0.375, 0.2253], ["Si", 0.875, 0.125, 0.2253], ["Si", 0.625, 0.875, 0.2253], ["Si", 0.875, 0.625, 0.2253], ["Si", 0.0, 0.25, 0.1802], ["Si", 0.25, 0.0, 0.1802], ["Si", 0.0, 0.75, 0.1802], ["Si", 0.25, 0.5, 0.1802], ["Si", 0.5, 0.25, 0.1802], ["Si", 0.75, 0.0, 0.1802], ["Si", 0.5, 0.75, 0.1802], ["Si", 0.75, 0.5, 0.1802], ["Si", 0.125, 0.125, 0.1352], ["Si", 0.375, 0.375, 0.1352], ["Si", 0.125, 0.625, 0.1352], ["Si", 0.375, 0.875, 0.1352], ["Si", 0.625, 0.125, 0.1352], ["Si", 0.875, 0.375, 0.1352], ["Si", 0.625, 0.625, 0.1352], ["Si", 0.875, 0.875, 0.1352], ["Si", 0.0002, 0.9989, 0.0897], ["Si", 0.2532, 0.2492, 0.0906], ["Si", 0.0008, 0.4982, 0.0896], ["Si", 0.2497, 0.7495, 0.0898], ["Si", 0.5023, 0.9999, 0.0875], ["Si", 0.7522, 0.2487, 0.0896], ["Si", 0.4997, 0.5013, 0.0925], ["Si", 0.7409, 0.757, 0.089], ["Si", 0.1306, 0.3729, 0.0452], ["Si", 0.3801, 0.1295, 0.0433], ["Si", 0.1246, 0.8711, 0.044], ["Si", 0.3793, 0.6251, 0.047], ["Si", 0.6258, 0.3798, 0.0482], ["Si", 0.8781, 0.1271, 0.0436], ["Si", 0.6205, 0.881, 0.0364], ["Si", 0.8662, 0.6234, 0.0485], ["Si", 0.0258, 0.2313, 0.0003], ["Si", 0.229, 0.0235, 0.003], ["Si", 0.9716, 0.759, 0.0042], ["Si", 0.2843, 0.4746, 0.0044], ["Si", 0.495, 0.2767, 0.0001], ["Si", 0.7849, 0.984, 0.9953], ["Si", 0.5044, 0.7281, 0.9953], ["Si", 0.718, 0.5291, 0.0032], ["O", 0.5191, 0.0356, 0.4998], ["Al", 0.2618, 0.5377, 0.6316], ["Al", 0.4003, 0.8059, 0.6188], ["Al", 0.9692, 0.2002, 0.7456], ["O", 0.7291, 0.8924, 0.7236], ["O", 0.5179, 0.5082, 0.814], ["O", 0.0052, 0.9491, 0.8806], ["O", 0.1301, 0.6559, 0.729], ["Al", 0.3539, 0.0197, 0.9099], ["Al", 0.8968, 0.6215, 0.6162], ["O", 0.9881, 0.5261, 0.502], ["O", 0.5675, 0.2047, 0.5715], ["O", 0.592, 0.4671, 0.6175], ["O", 0.129, 0.8434, 0.5222], ["O", 0.995, 0.681, 0.9596], ["Al", 0.6173, 0.634, 0.6176], ["O", 0.6882, 0.125, 0.6874], ["O", 0.3469, 0.7789, 0.5643], ["O", 0.1762, 0.7151, 0.8984], ["O", 0.0502, 0.8971, 0.6728], ["O", 0.0437, 0.2375, 0.6458], ["O", 0.5829, 0.2394, 0.954], ["O", 0.4054, 0.1703, 0.6758], ["O", 0.8649, 0.3078, 0.7134], ["Lu", 0.1068, 0.1305, 0.5477], ["O", 0.2469, 0.6534, 0.4866], ["Al", 0.5873, 0.8994, 0.8662], ["O", 0.3467, 0.5755, 0.8784], ["O", 0.434, 0.7527, 0.9487], ["Al", 0.1985, 0.5184, 0.8568], ["O", 0.6046, 0.1914, 0.8464], ["O", 0.3653, 0.4292, 0.6512], ["Al", 0.7026, 0.8577, 0.6006], ["O", 0.8083, 0.3248, 0.8866], ["Al", 0.5037, 0.1315, 0.8038], ["O", 0.2354, 0.5195, 0.5723], ["Al", 0.5395, 0.179, 0.709], ["O", 0.5414, 0.3742, 0.8922], ["O", 0.6871, 0.9711, 0.5628], ["O", 0.8801, 0.8688, 0.9883], ["O", 0.1099, 0.5948, 0.8205], ["O", 0.0338, 0.0217, 0.6027], ["O", 0.7041, 0.4899, 0.758], ["O", 0.8701, 0.3659, 0.4696], ["O", 0.2895, 0.3902, 0.8363], ["O", 0.9275, 0.7618, 0.7617], ["Al", 0.3569, 0.7319, 0.8986], ["Al", 0.7454, 0.2767, 0.6751], ["O", 0.4425, 0.4087, 0.5491], ["O", 0.9705, 0.2816, 0.5535], ["O", 0.3602, 0.7112, 0.7884], ["Al", 0.9913, 0.0813, 0.8436], ["O", 0.8204, 0.9136, 0.6381], ["O", 0.2905, 0.9717, 0.9586], ["O", 0.3791, 0.3983, 0.4593], ["O", 0.225, 0.5449, 0.9632], ["Al", 0.4326, 0.4485, 0.8594], ["Lu", 0.7524, 0.6779, 0.7261], ["Al", 0.2777, 0.8915, 0.5299], ["O", 0.0441, 0.0698, 0.4876], ["O", 0.5587, 0.9711, 0.8096], ["O", 0.8344, 0.085, 0.8546], ["O", 0.598, 0.7462, 0.7703], ["Al", 0.8353, 0.9641, 0.8964], ["Al", 0.5516, 0.4269, 0.7618], ["O", 0.5415, 0.5663, 0.4804], ["Lu", 0.4025, 0.1182, 0.6009], ["Al", 0.9812, 0.8777, 0.6217], ["Al", 0.9449, 0.3195, 0.61], ["Al", 0.0306, 0.5538, 0.6994], ["Al", 0.593, 0.3687, 0.5709], ["O", 0.8824, 0.8818, 0.4662], ["O", 0.1145, 0.2829, 0.7449], ["O", 0.343, 0.1078, 0.8028], ["Al", 0.0565, 0.0712, 0.6598], ["O", 0.2578, 0.2512, 0.5975], ["O", 0.5661, 0.64, 0.5601], ["O", 0.0304, 0.0852, 0.7869], ["O", 0.1239, 0.1226, 0.9875], ["O", 0.491, 0.7665, 0.8589], ["O", 0.292, 0.8996, 0.8753], ["Al", 0.5175, 0.4694, 0.6723], ["O", 0.2898, 0.0374, 0.5512], ["O", 0.3585, 0.8685, 0.4737], ["O", 0.8979, 0.6109, 0.6738], ["O", 0.8483, 0.2757, 0.7944], ["O", 0.3298, 0.6799, 0.6476], ["O", 0.5305, 0.2536, 0.765], ["Al", 0.9825, 0.3327, 0.9], ["Al", 0.6379, 0.0961, 0.5329], ["Al", 0.1052, 0.6003, 0.9333], ["O", 0.1384, 0.8619, 0.8101], ["O", 0.562, 0.7985, 0.6226], ["O", 0.613, 0.6144, 0.6774], ["Al", 0.8378, 0.4051, 0.7588], ["O", 0.7816, 0.0354, 0.9446], ["O", 0.389, 0.3767, 0.9848], ["Al", 0.7664, 0.2255, 0.8422], ["O", 0.0055, 0.7321, 0.5979], ["O", 0.7355, 0.8589, 0.8757], ["O", 0.2803, 0.8857, 0.7297], ["O", 0.721, 0.4422, 0.5372], ["Al", 0.8896, 0.4131, 0.5332], ["O", 0.0525, 0.2256, 0.861], ["O", 0.9324, 0.4831, 0.5893], ["O", 0.4452, 0.5039, 0.7276], ["O", 0.7259, 0.1881, 0.4971], ["O", 0.3703, 0.9505, 0.6408], ["O", 0.7569, 0.4613, 0.9576], ["O", 0.6003, 0.3362, 0.6928], ["Lu", 0.1974, 0.2377, 0.8081], ["Lu", 0.3978, 0.6003, 0.5316], ["Al", 0.291, 0.3609, 0.557], ["O", 0.3555, 0.1761, 0.8965], ["Al", 0.3393, 0.0111, 0.6947], ["O", 0.761, 0.6969, 0.4976], ["Al", 0.6808, 0.3633, 0.9238], ["O", 0.9336, 0.0726, 0.7066], ["O", 0.1328, 0.485, 0.6624], ["O", 0.6169, 0.6303, 0.9864], ["Al", 0.5024, 0.6723, 0.8099], ["Lu", 0.0976, 0.6651, 0.538], ["O", 0.9788, 0.2888, 0.9542], ["O", 0.793, 0.2941, 0.6224], ["Lu", 0.0593, 0.9044, 0.7431], ["O", 0.2287, 0.2848, 0.509], ["Al", 0.5982, 0.9057, 0.7563], ["Al", 0.7922, 0.9995, 0.6876], ["Lu", 0.3264, 0.9027, 0.8001], ["Al", 0.5142, 0.1922, 0.8996], ["Lu", 0.3219, 0.6736, 0.7228], ["Al", 0.1314, 0.8478, 0.8683], ["O", 0.0758, 0.4717, 0.8958], ["O", 0.4941, 0.0159, 0.73], ["O", 0.1937, 0.0905, 0.6899], ["O", 0.5169, 0.0126, 0.9001], ["Al", 0.6642, 0.5885, 0.5186], ["O", 0.9545, 0.5144, 0.7516], ["Al", 0.0301, 0.6454, 0.7773], ["Lu", 0.221, 0.2892, 0.6753], ["O", 0.7626, 0.6978, 0.6007]]}, "definitions": "The barrier for holes is the channel's valence edge less the insulator's, and that for electrons is the insulator's conduction edge less the channel's. By our own rule, the glass's valence edge passes over one filled level for every 20 anions, which in oxides usually puts it 0.2 to 0.7 eV under the highest, and with nitrogen can put it further. Its conduction edge passes over up to as many empty levels that are spread over fewer than ten atoms.", "run_times": ["r²SCAN and HSE06 on the channel's crystal in our DFT code (8 atoms): 26 s on 16 vCPUs (Intel Xeon).", "melt, quench and vibrations of the glass with PET-MAD, 6 runs (115 atoms): 2,633 to 2,758 s each on 4 vCPUs (AMD EPYC).", "r²SCAN relaxation of the glass in our DFT code, 6 runs (115 atoms): 88 to 269 s each on 16 vCPUs (AMD EPYC).", "levels of the glass in our DFT code, once with HSE06 and twice with dielectric-dependent PBE0, 6 runs (115 atoms): 212 to 676 s each on 16 vCPUs (AMD EPYC, Intel Xeon).", "melt and quench of the insulator on the channel with PET-MAD, 10 runs (229 atoms): 524 to 1,152 s each on 16 vCPUs (AMD EPYC, Intel Xeon).", "r²SCAN relaxation of the stack in our DFT code, 10 runs (229 atoms): 95 to 261 s each on 16 vCPUs (AMD EPYC, Intel Xeon)."]}